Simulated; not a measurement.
{"formula": "Ti3TeCl7", "space_group": "P3m1", "property": "magnetic ground state among collinear orders", "method": {"name": "r²SCAN+U+rVV10 (U = 1.4 eV on Ti)", "program": "dft", "known_error": "On oxides and halides with a U in our tests, it told rightly whether a magnet has a net moment or is an antiferromagnet in 158 of 184, missed measured ordered moments by 0.3 μB on average, and gave an order to 10 of 11 that really have none. Its competing phases and elements may have used any of our builds. Put on one zero, their energies agreed within 0.13 meV per atom in nine of ten, but about one magnetic run in fifty ended in another state."}, "notes": ["The moments are spins alone, and a site's is that within a sphere whose radius is about 0.4 of its atom's shortest bond.", "The values with spin–orbit coupling rest on a further run, with no atom moved and the spins started along c. All the others leave it out.", "In our tests on five chlorides and bromides, the gap in r²SCAN with a U was up to 1.5 eV too narrow.", "A U can give moments to a compound with one d electron that really has none, as it does the metal SrVO₃, and VO₂, whose ions really pair."], "caution": "Some of these results are doubtful; see the notes after them.", "values": {"magnetic_order": "ferromagnetic", "kind_of_order_is_decided_in_this_method": true, "net_moment_μB_per_formula_unit": 3.0, "magnetisation_T": 0.12, "site_moments_μB": {"Ti": 0.85, "Te": -0.07}, "with_spin_orbit": {"sizes_of_spin_moments_μB": {"Ti": 0.86}, "net_spin_moment_μB_per_formula_unit": 3.0}, "without_it_on_the_same_k_points": {"sizes_of_spin_moments_μB": {"Ti": 0.86}, "net_spin_moment_μB_per_formula_unit": 3.0}, "list_of_orders": [{"order": "parallel spins", "energy_meV_per_magnetic_atom": 0}, {"order": "spins opposed in none of the Ti–Ti pairs at 3.53 Å, none at 3.70 Å and 1/3 at 6.26 Å", "energy_meV_per_magnetic_atom": 0.5}, {"order": "spins opposed in none of the Ti–Ti pairs at 3.53 Å, 2/3 at 3.70 Å and 4/9 at 6.26 Å", "energy_meV_per_magnetic_atom": 1.7}, {"order": "spins opposed in none of the Ti–Ti pairs at 3.53 Å, 2/3 at 3.70 Å and 7/9 at 6.26 Å", "energy_meV_per_magnetic_atom": 2.1}]}, "structure": {"cell": {"a": 7.227, "c": 6.249}, "sites": [["Ti", "3d", 0.1627, 0.8373, 0], ["Te", "1a", 0, 0, 0.2925], ["Cl", "1b", "1/3", "2/3", 0.7626], ["Cl", "3d", 0.4923, 0.5077, 0.2063], ["Cl", "3d", 0.8382, 0.1618, 0.7839]], "relaxed_in": "r²SCAN+U+rVV10 (U = 1.4 eV on Ti)", "starting_structure": "a calculated one, made by putting other elements into a structure from the Materials Project or the Crystallography Open Database and relaxing it with the learned potential PET-OMat"}, "ground_state": {"method": "r²SCAN+U+rVV10", "program": "dft", "energy_above_hull_meV_per_atom": 30}, "notes_on_the_results": {"notes": ["By their coarse meshes of k-points, the list's energies can be several meV off.", "The crystal's relaxation moved far from the starting structure.", "One compound that might be among its lowest competing phases, Ti₅Te₆ (structure by analogy, space group P-3m1, with 33 atoms in its primitive cell), went uncalculated, so the energy above the hull may be too low.", "This is the lowest state found from 15 collinear starts. The list's distances and energies, per Ti, are from rougher runs with fewer k-points, on the structure relaxed from parallel spins. With the full k-points, and relaxed only where that promised a gain, the best other state lies 0.5 meV per Ti higher. The list leaves out further states, from +5.5 up.", "The electrons with a U may settle in several states, and this is the lowest that a search found in this cell."]}}